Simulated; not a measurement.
{"material": "amorphous Al₄₂Sr₄₂Si₁₆ oxide", "family": "silicate, aluminate and oxynitride glasses", "design": {"Al": 42, "Mg": 0, "Sr": 42, "La": 0, "Y": 0, "Sc": 0, "Ta": 0, "Ti": 0, "nitrogen": 0}, "nominal_atomic_percent": {"Al": 17.72, "Sr": 17.72, "Si": 6.75, "O": 57.81}, "method": "A learned potential (a NEP fitted to r²SCAN) cooled 14 melts of about 400 atoms from 3360 K at 7 K/ps in LAMMPS. Its dynamics became unstable in 2 more. Anions were kept from pairing in the melts, and any percentage of N in the name is of the anions. The densities and neighbours are the potential's, at 300 K, over the 14 that stayed amorphous. The mean coordination counts the anions around a cation, which lie within 2.4 Å of Al, 2.1 Å of Si and 3.3 Å of Sr. The neighbours are counted in the same way. The rest are means over small cells, which the potential quenched faster. r²SCAN in the DFT code relaxed the atoms without spin, in a cell whose volume the potential had set, and HSE06 was run on the result. A gap lies between a cell's highest filled and lowest empty levels at Γ, so tail and defect states count. The formation energy is from the elements' crystals and O₂ and N₂ molecules, with no correction. The quench is many orders of magnitude faster than any real melt's, and the glass has no hydrogen or pores, so a deposited film may be denser or lighter. This composition may crystallise or unmix when it is really melted.", "check_against_measurements": {"summary": "This method's density was compared with 56 measurements on bulk silicate, aluminate and oxynitride glasses, of which 23 were new after the potential's last refit. It was 4% low on average and 11% low at worst, in the only glass with Ta, and a change between two glasses was off by 3.7% (root mean square). Only one glass had Ti, and every one with nitrogen also had Mg, Sr, Sc, Y or La. The number density is the same quantity over the known mean mass, so it has the same errors. No deposited film was compared, and nor was any gap, formation energy or coordination number.", "properties": {"density": {"bar": "met", "least_change_taken_as_resolved": "8%"}, "number density": {"bar": "met", "least_change_taken_as_resolved": "8%"}}}, "density_g_per_cm3": {"mean": 3.529, "standard_error": 0.007}, "atoms_per_nm3": {"mean": 67.548, "standard_error": 0.12}, "mean_coordination": {"mean": 5.207, "standard_error": 0.012}, "formation_energy_ev_per_atom": {"mean": -3.186, "standard_error": 0.004}, "r2scan_gap_ev": {"mean": 3.911, "standard_error": 0.047}, "hse06_gap_ev": {"mean": 4.932, "standard_error": 0.055}, "each_glass_density_g_per_cm3": [3.541, 3.592, 3.499, 3.545, 3.508, 3.513, 3.517, 3.553, 3.51, 3.532, 3.529, 3.533, 3.497, 3.531], "neighbours": {"Al": {"O": {"number": 4.028, "distance_angstrom": 1.772}}, "Si": {"O": {"number": 4.0, "distance_angstrom": 1.639}}, "Sr": {"O": {"number": 6.845, "distance_angstrom": 2.679}}}, "small_cells": {"asked": 6, "relaxed": 6, "with_hse06": 6, "whose_relaxation_ended_early": 0, "with_crystalline_order": 0}, "run_times": ["a learned potential's quench at 7 K/ps in LAMMPS, 4 melts to a run, 4 runs (398 to 403 atoms): 3,071 to 3,199 s each on 4 vCPUs (AMD EPYC).", "a learned potential's quench of 6 small cells in LAMMPS (78 atoms): 181 s on 4 vCPUs (AMD EPYC).", "r²SCAN relaxation, 6 runs (78 to 81 atoms): 55 to 85 s each on 16 vCPUs (AMD EPYC, Intel Xeon).", "r²SCAN single point, 6 runs (78 to 81 atoms): 13 to 18 s each on 16 vCPUs (AMD EPYC, Intel Xeon).", "HSE06 single point, 6 runs (78 to 81 atoms): 30 to 51 s each on 16 vCPUs (AMD EPYC, Intel Xeon)."]}